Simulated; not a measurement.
{"formula": "MgNi2Zn2", "space_group": "P4/mbm", "property": "orbital make-up of the electronic states", "method": {"name": "r²SCAN, with Löwdin's projections of the states", "program": "our DFT code", "known_error": "In our tests on 61 crystals, our DFT code and VASP agreed within 0.05 eV on a centre and 1 point on a share nine times in ten, but another choice of orbitals often changes a share by 10 to 60% of itself, and typically moves a centre by 0.1 eV, or by 0.3 for an early metal's d and 0.7 for a metal's p."}, "notes": ["Our DFT code projects the states on free atoms' orbitals, made orthogonal by Löwdin's method, and our own script averages over energy, so counts and shares are approximate.", "A shell's centre is the mean energy of the middle 80% of its filled states, over all its element's atoms, and its marks are the means around their 10% and 90% points. Its count includes its share of the bonds, so a formally empty shell has one too.", "In our tests against measurement (in arXiv:1505.05245 and arXiv:2007.11150), r²SCAN put the d states of Zn and Cd 1.6 to 3.2 eV too high.", "Energies are from the Fermi level, and states are counted down to −12 eV, or −17 for Zn 3d. A shell may have gaps between its marks, so its centre is a mean and needn't be a level. Weight in a distant band can pull a mark far out, and the centre too.", "Densities of states are of both spins, and are converged to about 5%, except beside narrow peaks and in dips. Those at the Fermi level are averaged over about 0.1 eV, so beside a steep edge they take in its tail."], "caution": "Some of these results are doubtful; see the notes after them.", "values": {"filled_shells": {"Ni 3d": {"electrons_per_atom": 9.1, "centre_eV": -1.67, "lower_mark_eV": -3.0, "upper_mark_eV": -0.9}, "Zn 3d": {"electrons_per_atom": 10.0, "centre_eV": -7.37, "lower_mark_eV": -7.8, "upper_mark_eV": -6.9}}, "states_at_the_fermi_level_per_eV_per_atom": 0.33, "mean_states_per_eV_per_atom_in_ranges_from_the_fermi_level": {"−1.5 to 0 eV": 1.38, "−0.3 to 0 eV": 0.37, "0 to 0.3 eV": 0.39, "0 to 1.5 eV": 0.3}, "shares_at_the_fermi_level_percent": {"Ni 3d": 46, "Zn 3d": 1, "the rest": 53}, "states_at_the_fermi_level_per_eV_per_atom_of_its_element": {"Ni 3d": 0.38, "Zn 3d": 0.008}}, "structure": {"cell": {"a": 6.954, "c": 2.723}, "sites": [["Mg", "2a", 0, 0, 0], ["Ni", "4h", 0.1687, 0.6687, 0.5], ["Zn", "4g", 0.3716, 0.8716, 0]], "relaxed_in": "r²SCAN", "starting_structure": "a calculated one from the Alexandria database"}, "ground_state": {"method": "r²SCAN", "program": "our DFT code", "energy_above_hull_meV_per_atom": 77, "magnetic_order": "none"}, "notes_on_the_results": {"notes": ["Within 1.5 eV of the Fermi level the density of states, per eV and atom and averaged over about 0.1 eV, is highest (3.48) at −1.35 eV. It stays above half of that from −1.58 to −0.98 eV, which reaches beyond those 1.5 eV. Within 1.5 eV of the Fermi level it is lowest (0.21) at the upper end of that range.", "The rest of the states lies in shells that aren't named, such as most elements' outer s, or in no orbital, as between the atoms. At the Fermi level it is so large that the named shells are a poor description. Most metals' empty p shells aren't projected on, so their neighbours' counts and shares take in part of that weight."]}, "run_times": {"this_property": ["Our DFT code, r²SCAN single point with density of states (10 atoms, 325 k-points, 2,400-point k-mesh for the density of states): 19 s on 16 vCPUs (Intel Xeon)."]}}